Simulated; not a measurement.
{"formula": "Ag3AsS4", "space_group": "P-43n", "property": "orbital make-up of the electronic states", "method": {"name": "r²SCAN, with Löwdin's projections of the states", "program": "our DFT code", "known_error": "In our tests on 61 crystals, our DFT code and VASP agreed within 0.05 eV on a centre and 1 point on a share nine times in ten, but another choice of orbitals often changes a share by 10 to 60% of itself, and typically moves a centre by 0.1 eV, or by 0.3 for an early metal's d and 0.7 for a metal's p."}, "notes": ["Our DFT code projects the states on free atoms' orbitals, made orthogonal by Löwdin's method, and our own script averages over energy, so counts and shares are approximate.", "A shell's centre is the mean energy of the middle 80% of its filled states, over all its element's atoms, and its marks are the means around their 10% and 90% points. Its count includes its share of the bonds, so a formally empty shell has one too.", "Energies are from the valence-band top, and states are counted down to −12 eV, or −17 for As 4s, As 4p and S 3p. A shell may have gaps between its marks, so its centre is a mean and needn't be a level. Weight in a distant band can pull a mark far out, and the centre too.", "The shares of the highest filled and the lowest empty state are means over any states that are degenerate with them. Those within 0.3 eV can differ, since a flatter band nearby can outweigh that state.", "The remaining notes are on the crystal's structure and ground state.", "r²SCAN puts Cu's and Ag's filled d levels too high, so such a compound's gap is typically 0.6 to 1.1 eV too narrow, and can close."], "caution": "Some of these results are doubtful; see the notes after them.", "values": {"filled_shells": {"Ag 4d": {"electrons_per_atom": 9.9, "centre_eV": -3.55, "lower_mark_eV": -4.7, "upper_mark_eV": -2.1}, "As 4s": {"electrons_per_atom": 1.4, "centre_eV": -13.8, "lower_mark_eV": -16.4, "upper_mark_eV": -8.9}, "As 4p": {"electrons_per_atom": 2.7, "centre_eV": null, "lower_mark_eV": null, "upper_mark_eV": -3.3}, "S 3p": {"electrons_per_atom": 4.7, "centre_eV": -3.6, "lower_mark_eV": -6.5, "upper_mark_eV": -0.8}}, "shares_within_0.3_eV_of_the_valence_band_top_percent": {"S 3p": 68, "Ag 4d": 29, "As 4p": 1, "the rest": 3}, "shares_within_0.3_eV_of_the_conduction_band_bottom_percent": {"S 3p": 27, "As 4s": 12, "Ag 4d": 2, "the rest": 59}, "shares_of_the_highest_filled_state_percent": {"S 3p": 71, "Ag 4d": 27, "the rest": 2}, "shares_of_the_lowest_empty_state_percent": {"S 3p": 18, "As 4s": 11, "Ag 4d": 1, "the rest": 69}}, "structure": {"cell": {"a": 7.022}, "sites": [["Ag", "6c", 0.25, 0.5, 0], ["As", "2a", 0, 0, 0], ["S", "8e", 0.18, 0.18, 0.18]], "relaxed_in": "r²SCAN", "starting_structure": "a calculated one from the Open Quantum Materials Database"}, "ground_state": {"method": "r²SCAN", "program": "our DFT code", "energy_above_hull_meV_per_atom": 34, "magnetic_order": "none"}, "notes_on_the_results": {"notes": ["Part of As 4p lies far down, among the s bands, which pull its lower mark down to −13.8 eV, and can pull its centre too, which comes out at −7.77 eV, so neither is given as a value.", "The rest of the states lies in shells that aren't named, such as most elements' outer s, or in no orbital, as between the atoms. At the conduction-band bottom it is so large that the named shells are a poor description. Most metals' empty p shells aren't projected on, so their neighbours' counts and shares take in part of that weight.", "The remaining notes are on the crystal's structure and ground state.", "The crystal lies 34 meV per atom above another structure of this formula, a measured one (COD 1509825) in space group Pmn2_1."]}, "run_times": {"this_property": ["Our DFT code, r²SCAN single point with density of states (16 atoms, 4×4×4 k-mesh, 8×8×8 k-mesh for the density of states): 26 s on 16 vCPUs (AMD EPYC)."]}}